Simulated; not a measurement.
{"formula": "C24H20BrNO3", "space_group": "P1", "property": "spin–orbit splittings at the band edges", "method": {"name": "r²SCAN with spin–orbit coupling", "program": "dft", "known_error": "In our tests on 11 semiconductors with no atom heavier than tellurium, r²SCAN's split-off energies were typically 5% under the measured ones (in Carrier and Wei, arXiv:cond-mat/0403409), while its gaps are usually too narrow, and its spin splittings have had only one test against measurement (Sakano et al., arXiv:1205.3005)."}, "notes": ["The bands, and so the gap, were made self-consistent with spin–orbit coupling, with no atom moved.", "Coordinates of k are in the reciprocal axes of the conventional cell.", "The remaining notes are on the crystal's structure and ground state.", "In a crystal of molecules, the gap in r²SCAN+rVV10 was typically 35 to 45% narrower than by G₀W₀ in our tests."], "structure": {"cell": {"a": 7.134, "b": 8.184, "c": 9.341, "alpha": 72.45, "beta": 79.48, "gamma": 71.26}, "sites": [["C", "1a", 0, 0, 0], ["C", "1a", 0.0046, 0.2558, 0.3707], ["C", "1a", 0.0647, 0.4957, 0.6695], ["C", "1a", 0.1068, 0.8536, 0.2514], ["C", "1a", 0.1002, 0.5241, 0.9164], ["C", "1a", 0.1347, 0.9585, 0.1045], ["C", "1a", 0.1572, 0.7719, 0.5241], ["C", "1a", 0.1961, 0.472, 0.7863], ["C", "1a", 0.2091, 0.5087, 0.0309], ["C", "1a", 0.2544, 0.8061, 0.3635], ["C", "1a", 0.3883, 0.0295, 0.6749], ["C", "1a", 0.4014, 0.3977, 0.7732], ["C", "1a", 0.414, 0.4364, 0.0146], ["C", "1a", 0.4646, 0.8489, 0.7445], ["C", "1a", 0.471, 0.1019, 0.5327], ["C", "1a", 0.5117, 0.377, 0.8892], ["C", "1a", 0.6206, 0.7419, 0.6714], ["C", "1a", 0.6275, -0.0054, 0.4596], ["C", "1a", 0.7031, 0.8128, 0.5274], ["C", "1a", 0.805, 0.8309, 0.1857], ["C", "1a", 0.8358, 0.9331, 0.0402], ["C", "1a", 0.8463, 0.5244, 0.4391], ["C", "1a", 0.8841, 0.6935, 0.454], ["C", "1a", 0.9378, 0.793, 0.2924], ["H", "1a", 0.0203, 0.0863, 0.8883], ["H", "1a", 0.0517, 0.8947, 0.5462], ["H", "1a", 0.1574, 0.1728, 0.3637], ["H", "1a", 0.1366, 0.5545, 0.1297], ["H", "1a", 0.2634, 1.01, 0.0733], ["H", "1a", 0.2684, 0.7223, 0.604], ["H", "1a", 0.2653, 0.1138, 0.7301], ["H", "1a", 0.3269, 0.9112, 0.3424], ["H", "1a", 0.3724, 0.6851, 0.3518], ["H", "1a", 0.4007, 0.7903, 0.8553], ["H", "1a", 0.4146, 0.2429, 0.4773], ["H", "1a", 0.4781, 0.3606, 0.6714], ["H", "1a", 0.672, 0.3226, 0.8782], ["H", "1a", 0.6775, 0.6016, 0.7254], ["H", "1a", 0.689, 0.0547, 0.3488], ["H", "1a", 0.6749, 0.7819, 0.2183], ["H", "1a", 0.7309, 0.9624, 0.9588], ["H", "1a", 0.9166, 0.1938, 0.4672], ["H", "1a", 0.9381, 0.2802, 0.2672], ["H", "1a", 0.9398, 0.5805, 0.9271], ["O", "1a", 0.0163, 0.4199, 0.389], ["O", "1a", 0.685, 0.5004, 0.451], ["O", "1a", 0.9641, 0.3911, 0.6912], ["N", "1a", 0.0506, 0.6392, 0.5482], ["Br", "1a", 0.5634, 0.4318, 0.1654]], "relaxed_in": "r²SCAN+rVV10", "starting_structure": "a measured one from the Crystallography Open Database"}, "values": {"r²SCAN_gap_without_the_coupling_eV": 4.27, "r²SCAN_gap_with_the_coupling_eV": 4.27, "valence_top_at": "zone-boundary point k = (0, 0.5, 0)", "conduction_bottom_at": "Γ", "valence_spin_splitting_meV": 0, "valence_spin_splitting_coefficient_α_eV_Å": "under 0.05", "conduction_spin_splitting_meV": 0, "conduction_spin_splitting_coefficient_α_eV_Å": "under 0.05"}, "ground_state": {"method": "r²SCAN+rVV10", "program": "dft", "energy_above_hull_meV_per_atom": 223, "magnetic_order": "none"}, "notes_on_the_results": {"notes": ["Without the coupling, neither edge is a threefold level that lies clear of the other bands, so no split-off energy is given.", "Spins at the valence edge: the band's two branches lie within 1 meV of each other. Near the zone-boundary point k = (0, 0.5, 0) they have no splitting that is linear in k, or one with a coefficient under 0.05 eV Å. The fit gives about 0.006, which is too small to be resolved here.", "Spins at the conduction edge: the band's two branches lie within 1 meV of each other. Near Γ they have no splitting that is linear in k, or one with a coefficient under 0.05 eV Å."]}, "run_times": {"this_property": ["r²SCAN single point, 2 runs (49 atoms): 7 s (24 k-points) and 26 s (90 k-points) on 16 vCPUs (AMD EPYC).", "r²SCAN single point with band energies, 2 runs (49 atoms, 24 k-points): 23 s (bands at 45 k-points) and 43 s (bands at 93 k-points) on 16 vCPUs (AMD EPYC).", "r²SCAN+SOC single point with band energies (49 atoms, 24 k-points, with a search for the band edges over many further k-points): 85 s on 16 vCPUs (AMD EPYC).", "Together these used 49 vCPU-minutes."]}}